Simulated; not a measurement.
{"formula": "Sc2RuSi2", "space_group": "C2/m", "property": "Bader charges", "method": {"name": "r²SCAN, with Bader's analysis of the density", "program": "our DFT code", "known_error": "In our tests on over 100 crystals, our DFT code's and VASP's mean charges of an element differed by 0.01 e in the median, and by about 0.3 e at most, in perchlorates, where our DFT code's match a calculation with all the electrons."}, "notes": ["Sites are numbered by element in the order of the structure's list, and are given only where an element's atoms differ by 0.05 e or more.", "A Bader charge is not an oxidation state: in a salt it's usually smaller, and in an alloy it also counts how the atoms share the space.", "Our own script averages the atoms' charges, and gives any maximum of the density on a bond between two like atoms of a non-metal or metalloid to those atoms.", "Electrons between the atoms, as in an electride, count as an atom's unless the density has a maximum there."], "values": {"mean_charges_e": {"Sc": 1.56, "Ru": -1.5, "Si": -0.8}, "charges_of_unlike_sites_e": {"Si1": -0.18, "Si2": -1.43}, "mean_basin_volumes_Å3": {"Sc": 11.5, "Ru": 21.9, "Si": 20.4}}, "structure": {"cell": {"a": 10.064, "b": 4.072, "c": 9.494, "beta": 118.14}, "sites": [["Sc", "4i", 0.0038, 0, 0.1759], ["Sc", "4i", 0.1824, 0, 0.608], ["Ru", "4i", 0.27, 0, 0.1289], ["Si", "4i", 0.36, 0, 0.9358], ["Si", "4i", 0.4888, 0, 0.622]], "relaxed_in": "r²SCAN", "starting_structure": "a calculated one from the Materials Project"}, "ground_state": {"method": "r²SCAN", "program": "our DFT code", "energy_above_hull_meV_per_atom": 2, "magnetic_order": "none"}, "run_times": {"this_property": ["Our DFT code, r²SCAN single point with Bader charges (10 atoms, 540 k-points): 12 s on 16 vCPUs (AMD EPYC)."]}}